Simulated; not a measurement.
{"formula": "La2Rh3Al9", "space_group": "Cmcm", "property": "electric field gradients and quadrupole couplings", "method": {"name": "r²SCAN", "program": "dft", "known_error": "In our tests on 74 crystals, 83 quadrupole couplings of various elements lay typically 10% from the measured ones, and within 25% four times in five, though small ones can be far off."}, "notes": ["The gradients are for atoms at rest. Vzz is the tensor's principal value of largest size. A coupling is the size of eQVzz/h, for the isotope's tabulated quadrupole moment Q (Stone, IAEA, INDC(NDS)-0833, 2021). A site's number counts its element's sites in the structure's order."], "caution": "Some of these results are doubtful; see the notes after them.", "structure": {"cell": {"a": 13.163, "b": 7.738, "c": 9.626}, "sites": [["La", "8g", 0.1611, 0.167, 0.25], ["Rh", "4a", 0, 0, 0], ["Rh", "8e", 0.3293, 0, 0], ["Al", "4c", 0, 0.8658, 0.25], ["Al", "8f", 0, 0.3346, 0.0362], ["Al", "8g", 0.1027, 0.5573, 0.25], ["Al", "16h", 0.1659, 0.1702, 0.5733]], "relaxed_in": "r²SCAN", "starting_structure": "a calculated one from the Materials Project"}, "values": {"sites": {"La": {"Vzz_1e21_V_per_m2": 1.07, "asymmetry": 0.3, "isotope": "139La", "quadrupole_coupling_size_MHz": 5.33, "highest_NQR_line_MHz": 1.13}, "Rh1": {"Vzz_1e21_V_per_m2": 1.77, "asymmetry": 0.96}, "Rh2": {"Vzz_1e21_V_per_m2": 0.81, "asymmetry": 0.61}, "Al1": {"Vzz_1e21_V_per_m2": 1.58, "asymmetry": 0.52, "Vzz_axis": "along a", "isotope": "27Al", "quadrupole_coupling_size_MHz": 5.59, "highest_NQR_line_MHz": 1.6}, "Al2": {"Vzz_1e21_V_per_m2": 4.08, "asymmetry": 0.07, "Vzz_axis": "at 77° to its shortest bond (to Rh)", "isotope": "27Al", "quadrupole_coupling_size_MHz": 14.5, "highest_NQR_line_MHz": 4.34}, "Al3": {"Vzz_1e21_V_per_m2": 1.86, "asymmetry": 0.48, "Vzz_axis": "at 90° to its shortest bond (to Rh)", "isotope": "27Al", "quadrupole_coupling_size_MHz": 6.61, "highest_NQR_line_MHz": 1.9}, "Al4": {"Vzz_1e21_V_per_m2": 2.07, "asymmetry": 0.1, "Vzz_axis": "at 69° to its shortest bond (to Rh)", "isotope": "27Al", "quadrupole_coupling_size_MHz": 7.34, "highest_NQR_line_MHz": 2.2}}}, "ground_state": {"method": "r²SCAN", "program": "dft", "energy_above_hull_meV_per_atom": 0, "magnetic_order": "none"}, "notes_on_the_results": {"notes": ["By Löwdin's projections, Al2's p orbital along the axis of Vzz holds 0.57 electrons, and the two across it 0.77 each on average; Al3's p orbital along the axis of Vzz holds 0.64 electrons, and the two across it 0.74 each on average; Al4's p orbital along the axis of Vzz holds 0.65 electrons, and the two across it 0.75 each on average. These counts move charge from anions to cations, so they compare only between sites with like neighbours, and to about 0.03 electron. In our tests an imbalance of under 0.2 electron followed the gradient poorly.", "At La, Rh1 and Rh2, a coarser mesh of k-points may change the gradient by up to a quarter, or by 0.04 × 10²¹ V/m² where it is small.", "Where the asymmetry is near 1, Vzz's sign and axis say little."]}, "run_times": {"this_property": ["r²SCAN single point with electric field gradients, 2 runs (28 atoms): 15 s (128 k-points) and 19 s (240 k-points) on 16 vCPUs (AMD EPYC).", "r²SCAN single point (28 atoms, 180 k-points): 30 s on 16 vCPUs (AMD EPYC).", "Together these used 17 vCPU-minutes."]}}